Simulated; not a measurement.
{"formula": "CrNi15Sn4", "space_group": "P4/mmm", "property": "magnetocrystalline anisotropy and orbital moments", "method": {"name": "r²SCAN with spin–orbit coupling, in the projected form, by second variation, summed by tetrahedra", "program": "dft", "known_error": "On 20 ferromagnetic metals in our tests, given their measured structures and orders, it had the measured easy direction for 16 and the anisotropy constant within a factor of two for 10, but another order can reverse its sign. r²SCAN has no unique form for spins that can tilt. On 60 random magnets with small cells, in the DFT code but with smearing, older PAW data and coarser k-meshes, the spin–orbit part in its multicollinear form, which we trust less, differed from the projected form's by a median of 21%, and had the other sign for 6. In the projected form, second variation came within 10% of self-consistent runs for 56 of the 58 of those that had both."}, "notes": ["The anisotropy is for 0 K, and includes the dipolar energy. We haven't tested the orbital moments against measurements.", "An element's sites are numbered as they come in the structure.", "The remaining notes are on the crystal's structure and ground state.", "r²SCAN puts the magnetic metals Cr, Fe and Co too low in energy beside many of their compounds, so one that has been made can seem unstable, most of all where that element is among its competing phases.", "r²SCAN can give a metal moments that are too large, or that the real one lacks, and can choose the wrong order."], "caution": "Some of these results are doubtful; see the notes after them.", "structure": {"cell": {"a": 3.666, "c": 18.184}, "sites": [["Cr", "1a", 0, 0, 0], ["Ni", "1c", 0.5, 0.5, 0], ["Ni", "2e", 0, 0.5, 0.5], ["Ni", "2h", 0.5, 0.5, 0.194], ["Ni", "2h", 0.5, 0.5, 0.3977], ["Ni", "4i", 0, 0.5, 0.0913], ["Ni", "4i", 0, 0.5, 0.2958], ["Sn", "2g", 0, 0, 0.1943], ["Sn", "2g", 0, 0, 0.3982]], "relaxed_in": "r²SCAN", "starting_structure": "a calculated one from the Alexandria database"}, "values": {"anisotropy_constant_MJ_per_m3": -0.088, "anisotropy_energy_meV_per_magnetic_atom": -0.13, "easy_plane_at_right_angles_to": "c", "direction_is_clear_of_the_k_point_error": true, "spin_magnetisation_T": 0.08, "orbital_moments_μB": {"spins along c": {"Cr": -0.001, "Ni1": 0.026, "Ni2": 0.002, "Ni3": 0.005, "Ni5": 0.011, "Ni6": 0.002}, "spins along a": {"Cr": 0.004, "Ni1": 0.027, "Ni2": 0.002, "Ni3": 0.005, "Ni5": 0.015, "Ni6": 0.002}}}, "ground_state": {"method": "r²SCAN", "program": "dft", "energy_above_hull_meV_per_atom": 18, "magnetic_order": "ferromagnetic", "kind_of_order_is_decided_in_this_method": false}, "notes_on_the_results": {"notes": ["Spin–orbit coupling is added to the collinear state by second variation. In r²SCAN the spin moments within atomic spheres are Cr 2.33, Ni1 −0.22, Ni3 −0.05, Ni5 −0.09 μB.", "The spins lie in the plane at right angles to c. Along c they cost 0.135 meV per magnetic atom more, so K = −0.088 MJ/m³, to within about 0.017 from the k-points and how they are summed.", "In meV per magnetic atom, the energy along a less that along c is made of −0.064 from spin–orbit coupling in second variation with smearing, −0.047 from removing the smearing and −0.024 from the dipolar fields between the atoms (without a sample's shape). Half the change in each element's spin–orbit energy is Cr +0.069, Ni −0.202, Sn +0.069. That splits what two elements cause together equally between them, and would add up to the first part if second order were exact. The shares leave out what removing the smearing adds, so they are at best a rough guide to which element causes the anisotropy.", "Orbital moments are means over a site's atoms, projected on orthogonalised (Löwdin) atomic orbitals, in second variation, and positive where parallel to the atom's spin.", "The anisotropy field 2|K|/M would be 2.79 T, but no field, magnetic hardness or energy product is given as a value where μ₀M is under 0.2 T.", "The elements' parts nearly cancel, so second variation may be far off a self-consistent result.", "The dipolar part is summed over the spin density of the run without spin–orbit coupling. It leaves out each atom's field on itself, taking an atom to be all the points that lie nearest to it.", "In its projected form, r²SCAN sees the spin density only along the direction that is being tested, so a tilt of the spins away from that direction has no exchange field.", "The finest k-mesh has 1,296 points. The directions' energies are summed on it by tetrahedra, which have no smearing but converge more slowly with the k-mesh. The density, the spin and orbital moments and the elements' shares have a Gaussian smearing of 0.1 eV. The PAW data and the cutoff, of 528 eV, are the defaults of the DFT code.", "The remaining notes are on the crystal's structure and ground state.", "The magnetic order is undecided, since the lowest states are too close to rank with confidence."]}, "run_times": {"this_property": ["r²SCAN single point (20 atoms, 162 k-points, spin-polarised): 67 s on 8 vCPUs (Intel Xeon).", "NumPy and SciPy, dipolar sum over the spin density: 11 s on 8 vCPUs (Intel Xeon).", "r²SCAN single point with force-theorem magnetic anisotropy, continued from the converged state, 2 runs (20 atoms, 162 k-points, spin-polarised): 3.1 min and 8.8 min (1,296-point k-mesh for the non-self-consistent bands) on 8 vCPUs (Intel Xeon).", "Together these used 1.8 vCPU-hours."]}}